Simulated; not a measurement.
{"formula": "HfOsBe4", "space_group": "F-43m", "property": "refractive index and optical absorption", "method": {"name": "r²SCAN by independent particles, moved to HSE06's gap, without excitons, local fields, phonons or spin–orbit coupling", "program": "dft", "known_error": "In our tests on 54 crystals with direct gaps over 1.2 eV, it missed the refractive index measured below the gap by 3% on average, while Abbe numbers were about a quarter too high, and absorption near the edge was often only half the measured."}, "notes": ["The onsets share the error of HSE06's gap. In our tests on 13 compounds of Ru, Rh or Os without moments, to which it gave under 2.3 eV, HSE06's gap was always wider than the measured one, by 0.35 eV on average.", "The remaining notes are on the crystal's structure and ground state.", "The ground state's two gaps alone don't show whether spin–orbit coupling has inverted the bands.", "In an intermetallic compound, boride, carbide or silicide of a transition metal, the gap in r²SCAN can be too wide as well as too narrow."], "caution": "Some of these results are doubtful; see the notes after them.", "values": {"refractive_index_at_long_wavelengths": 5.1, "electronic_permittivity": 26.0, "refractive_index_at_589_nm": 4.6, "abbe_number": null, "onset_of_direct_absorption_at_1_per_μm_eV": 0.51, "onset_above_band_gap_eV": 0.02, "onset_of_direct_absorption_at_10_per_μm_eV": 0.69, "direct_absorption_at_589_nm_per_μm": 22, "efficiency_of_an_ideal_solar_cell_0.5_μm_thick_by_direct_absorption_percent": 14.1}, "structure": {"cell": {"a": 6.389}, "sites": [["Hf", "4a", 0, 0, 0], ["Os", "4c", 0.25, 0.25, 0.25], ["Be", "16e", 0.6237, 0.6237, 0.6237]], "relaxed_in": "r²SCAN", "starting_structure": "a calculated one from the Open Quantum Materials Database"}, "ground_state": {"method": "r²SCAN", "program": "dft", "energy_above_hull_meV_per_atom": 0, "magnetic_order": "none"}, "notes_on_the_results": {"notes": ["Every transition is moved up by 0.23 eV, which makes the least direct gap 0.51 eV, as in HSE06. The band gap in HSE06 is 0.49 eV, and without phonons nothing is absorbed between the two.", "The transition across r²SCAN's least direct gap, at W, is allowed: its Kane energy 2|p|²/m is 1.59 eV, as a mean over polarisations.", "Up to 8 eV, the mean ε₂, smoothed by 0.1 eV, has peaks of 14 at 0.7 eV, 12 at 1.7 eV, 29 at 3.5 eV and 7.1 at 7.1 eV.", "Light of 589 nm lies above the direct gap, so the index there is the real part of a complex one, which we haven't tested and which can change fast with the wavelength. The index rises by 0.5555 from 656 to 486 nm, for an Abbe number of 6.5, which doesn't count, since the crystal absorbs at or near those wavelengths.", "Sunlight (AM1.5G) offers 66.8 mA/cm² above the band gap of 0.49 eV, of which a film 500 nm thick on a mirror, with no reflection at its front, absorbs 66.5. With only the radiative loss of a perfect absorber with that gap, a film's efficiency would be 14.1%.", "Spin–orbit coupling, which is left out, narrows the band gap by 0.11 eV, but hardly changes the least direct one."]}, "run_times": {"this_property": ["HSE06 single point with band energies, 2 runs (6 atoms, 6×6×6 k-mesh): 9 s (bands at 1 k-point) and 11 s (bands at 3 k-points) on 16 vCPUs (Intel Xeon).", "r²SCAN single point with independent-particle optics (6 atoms, 8×8×8 k-mesh, 52 bands, k·p interpolation between the k-points): 25 s on 4 vCPUs (Intel Xeon).", "r²SCAN single point with independent-particle optics (6 atoms, 8×8×8 k-mesh, 1 k-point for the optics, 18 empty bands): 17 s on 4 vCPUs (Intel Xeon).", "Together these used 8.1 vCPU-minutes."]}}